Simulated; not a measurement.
{"material": "ZnO with Cd on 8.33% of the cation sites, as a (0001) film at 0% biaxial strain", "series": ["ZnO with 4 X on cation sites, in a cell of 48 formula units, as a film at 0% strain: the element X changes", "ZnO with n Cd on cation sites, in a cell of 48 formula units, as a film at 0% strain: the number n changes", "ZnO with 4 Cd on cation sites, in a cell of 48 formula units, as a film: the strain changes"], "method": "Plane-wave PAW DFT in our DFT code, with static nuclei, in a neutral periodic cell of 48 formula units, Zn44Cd4O48. Structures were searched with the learned potential PET-MAD, which also proposed the steps, and relaxed on r²SCAN+rVV10's forces at the k-point (¼, ¼, ¼). Values in r²SCAN, PBEsol and LDA are each relaxed again in that functional, on its own lattice, and HSE06's are single points on the r²SCAN+rVV10 structures. Energies, gaps and charges are taken on four k-points that include Γ, after a search for lower electronic states, which also tries spin in the main method, and in the others if the gap is narrow. A gap is between the last filled and the first empty level there, a defect's included. The smooth cutoff is centred at 570 eV, or 510 eV in HSE06. The film is a bulk cell with no surfaces, whose plane is held at this strain from the same composition's stress-free wurtzite phase (positive is tensile). Its height is free. The cations are in one fixed quasi-random arrangement. Coordinations are Hoppe's effective ones, with their weighted bond lengths. The layered structure is the wurtzite's own cell, relaxed with each column's mean buckling held at zero, so it needn't be a minimum. Two cells' levels are lined up by the mean electrostatic potential at their O atoms. There is no vibrational, surface or interface energy.", "known_errors": ["The checks against measurements give mean differences, for r²SCAN+rVV10 unless another method is named. Our marks were set beforehand. A value's is in brackets, and changes between compositions or stresses have to be within 50% of their size, with 80% going the right way.", "The lattice constant a, against AlScN and GaScN films: 0.8% off on 13 values (mark 1%); the changes are 31% off; 9 of 9 go the right way. This met our marks.", "The ratio c/a, against AlScN, AlBN, GaScN and ZnMgO films: 0.9% off on 20 values (mark 1.5%); the changes are 33% off; 12 of 12 go the right way. This met our marks.", "The HSE06 gap, against AlScN, AlBN, AlYN and ZnMgO films: 12% off on 13 values (mark 10%); the changes are 39% off; 7 of 8 go the right way. This missed our marks.", "The dopant's share past which rock salt is lower than wurtzite, against where it first appears in films: 33% off on 4 values (mark 25%). This missed our marks. It's 49% against 35 to 40% in AlScN, 37% against 58% in ZnMgO, and 19% against 30% in AlCrN.", "Other dopants weren't checked, nor the effects of vacancies or strain.", "VASP's r²SCAN+rVV10 differs by 1% on 7 energies (of 339 meV per formula unit on average).", "In undoped crystals, on 33 energies (of 350 meV per formula unit on average), the differences from the RPA are 3% for r²SCAN+rVV10, 5% for r²SCAN, 9% for PBEsol, 6% for LDA and 4% for HSE06.", "A doped cell's stress-free phases are searched twice, the second time harder. So a lower form may remain.", "Another quasi-random arrangement of the dopants changed 36 energies between phases by 5% on average, and 27 meV per formula unit at most."], "energy_over_the_wurtzite_phase_meV_per_formula_unit": {"layered hexagonal (held flat)": {"r²SCAN+rVV10": 242.2, "r²SCAN": 243.0, "PBEsol": 241.4, "LDA": 261.9, "HSE06": 291.0, "methods_agree_on_the_sign": "yes"}}, "lowest_of_these": {"r²SCAN+rVV10": "wurtzite", "r²SCAN": "wurtzite", "PBEsol": "wurtzite", "LDA": "wurtzite", "HSE06": "wurtzite"}, "changes": {"from": "ZnO with Cd on 8.33% of the cation sites, stress-free", "the layered hexagonal (held flat) phase's energy over the wurtzite phase's, in meV per formula unit": {"r²SCAN+rVV10": 138.5, "r²SCAN": 128.1, "PBEsol": 124.0, "LDA": 142.1, "HSE06": 162.6, "methods_agree_on_the_sign": "yes"}, "the wurtzite phase's gap, in eV": {"r²SCAN+rVV10": 0.0, "r²SCAN": -0.01, "PBEsol": 0.0, "LDA": 0.0, "HSE06": 0.0, "methods_agree_on_the_sign": "too close to tell"}, "the wurtzite phase's last filled and first empty levels, in eV": {"HSE06": [0.0, 0.0]}}, "phases": {"wurtzite": {"search": "PET-MAD relaxed 17 starts, of which 17 kept this phase, and r²SCAN+rVV10 refined 1.", "r²SCAN+rVV10": {"a_A": 3.257, "c_A": 5.233, "c_over_a": 1.607, "mean_u": 0.3804, "least_and_most_buckling_of_a_column_A": [0.53, 0.66], "volume_per_cation_site_A3": 24.03, "by_element": {"Zn": {"coordination": 4.0, "bond_A": 1.969, "bader_charge_e": 1.29}, "Cd": {"coordination": 4.0, "bond_A": 2.166, "bader_charge_e": 1.21}, "O": {"coordination": 3.9, "bond_A": 1.978, "bader_charge_e": -1.28}}, "mean_stress_in_the_plane_GPa": 0.0}, "r²SCAN": {"a_A": 3.267, "c_A": 5.25}, "PBEsol": {"a_A": 3.259, "c_A": 5.252}, "LDA": {"a_A": 3.218, "c_A": 5.19}, "gap_eV": {"r²SCAN+rVV10": 1.04, "r²SCAN": 1.08, "PBEsol": 0.56, "LDA": 0.64, "HSE06": 2.35}}, "layered hexagonal (held flat)": {"r²SCAN+rVV10": {"a_A": 3.257, "c_A": 4.809, "c_over_a": 1.477, "mean_u": 0.5, "least_and_most_buckling_of_a_column_A": [0.0, 0.0], "volume_per_cation_site_A3": 22.09, "by_element": {"Zn": {"coordination": 3.2, "bond_A": 1.893, "bader_charge_e": 1.3}, "Cd": {"coordination": 4.0, "bond_A": 2.136, "bader_charge_e": 1.23}, "O": {"coordination": 3.2, "bond_A": 1.903, "bader_charge_e": -1.3}}, "mean_stress_in_the_plane_GPa": -17.7}, "r²SCAN": {"a_A": 3.267, "c_A": 4.923}, "PBEsol": {"a_A": 3.259, "c_A": 4.953}, "LDA": {"a_A": 3.218, "c_A": 4.829}, "gap_eV": {"r²SCAN+rVV10": 1.32, "r²SCAN": 1.28, "PBEsol": 0.77, "LDA": 0.92, "HSE06": 2.66}, "last_filled_and_first_empty_levels'_shifts_from_the_wurtzite_phase_eV": {"HSE06": [0.12, 0.43]}}}, "r²SCAN+rVV10_structure_of_the_wurtzite_phase": {"cell_A": [[9.77, 0.0, 0.0], [0.0, 11.281, 0.0], [0.0, 0.0, 10.466]], "fractional_positions": {"Zn": "0.9989 0.0020 0.9999; 0.1652 0.2497 0.9988; 0.0018 0.1672 0.2515; 0.1624 0.4161 0.2455; 0.9954 0.0002 0.5005; 0.1617 0.2510 0.5019; 0.9999 0.1671 0.7494; 0.1617 0.4162 0.7555; 0.9981 0.5009 0.9999; 0.1643 0.7496 0.9997; 0.0020 0.6663 0.2509; 0.1631 0.9157 0.2444; 0.9948 0.4996 0.5013; 0.1608 0.7511 0.5003; 0.0008 0.6651 0.7490; 0.1619 0.9160 0.7551; 0.3324 0.9997 0.0008; 0.5008 0.2463 0.0035; 0.3301 0.1692 0.2465; 0.5021 0.4113 0.2460; 0.5052 0.2459 0.4953; 0.3305 0.1644 0.7537; 0.3305 0.5019 0.0068; 0.4988 0.7510 0.9942; 0.3304 0.6716 0.2475; 0.5004 0.9204 0.2452; 0.5024 0.7527 0.5063; 0.3292 0.6725 0.7534; 0.5022 0.9176 0.7539; 0.6683 0.0006 0.9997; 0.8335 0.2492 0.0001; 0.6695 0.1651 0.2496; 0.8371 0.4118 0.2501; 0.6722 0.9986 0.5002; 0.8336 0.2487 0.4999; 0.6693 0.1618 0.7497; 0.8377 0.4142 0.7512; 0.6697 0.4994 0.9995; 0.8363 0.7521 0.9958; 0.8368 0.9204 0.2495; 0.6745 0.4983 0.5019; 0.8363 0.7513 0.5041; 0.6700 0.6698 0.7505; 0.8357 0.9177 0.7504", "Cd": "0.3323 0.9998 0.4978; 0.5002 0.4130 0.7521; 0.3323 0.5012 0.4910; 0.6669 0.6687 0.2502", "O": "0.0006 0.0039 0.1877; 0.1646 0.2508 0.1868; 0.9989 0.1649 0.4406; 0.1484 0.4107 0.4325; 0.0004 0.0016 0.6897; 0.1670 0.2507 0.6917; 0.9996 0.1674 0.9379; 0.1659 0.4173 0.9446; 0.9977 0.5014 0.1883; 0.1642 0.7498 0.1873; 0.9977 0.6643 0.4402; 0.1494 0.9116 0.4319; 0.9999 0.4996 0.6899; 0.1637 0.7527 0.6894; 0.0003 0.6656 0.9375; 0.1649 0.9167 0.9438; 0.3306 0.0019 0.1917; 0.5013 0.2445 0.1915; 0.3309 0.1828 0.4338; 0.5179 0.4102 0.4359; 0.3312 0.9967 0.7061; 0.4997 0.2317 0.6833; 0.3328 0.1671 0.9426; 0.4979 0.4159 0.9601; 0.3335 0.5009 0.1987; 0.4868 0.7584 0.1806; 0.3335 0.6864 0.4352; 0.5162 0.9117 0.4327; 0.3181 0.5083 0.6986; 0.4996 0.7506 0.6957; 0.3312 0.6665 0.9422; 0.5008 0.9191 0.9423; 0.6693 0.9999 0.1880; 0.8354 0.2469 0.1888; 0.6711 0.1628 0.4384; 0.8347 0.4129 0.4384; 0.6684 0.9964 0.6894; 0.8328 0.2488 0.6896; 0.6671 0.1669 0.9387; 0.8344 0.4150 0.9394; 0.6703 0.4864 0.1863; 0.8488 0.7587 0.1830; 0.6683 0.6663 0.4580; 0.8343 0.9142 0.4384; 0.6816 0.5060 0.6897; 0.8368 0.7523 0.6930; 0.6678 0.6668 0.9418; 0.8339 0.9187 0.9385"}}, "run_times": ["one phase's search with PET-MAD, and its r²SCAN+rVV10 relaxations in our DFT code, 2 runs (96 atoms): 58 to 135 s each on 8 vCPUs (AMD EPYC).", "one phase's r²SCAN+rVV10 relaxations in our DFT code as a clamped film, with starts and steps from PET-MAD (96 atoms): 84 s on 8 vCPUs (Intel Xeon).", "one route's r²SCAN+rVV10 relaxations and elastic bands in our DFT code, with starts and steps from PET-MAD (96 atoms): 622 s on 8 vCPUs (AMD EPYC 9755).", "r²SCAN+rVV10 single points in our DFT code, with a search for lower electronic states and Bader charges (96 atoms): 441 s on 8 vCPUs (AMD EPYC 9755).", "the phases, bands and saddle relaxed again in r²SCAN, in our DFT code, with steps from PET-MAD (96 atoms): 762 s on 8 vCPUs (AMD EPYC 9755).", "r²SCAN single points in our DFT code, with a search for lower electronic states (96 atoms): 128 s on 8 vCPUs (AMD EPYC 9755).", "the phases, bands and saddle relaxed again in PBEsol, in our DFT code, with steps from PET-MAD (96 atoms): 610 s on 8 vCPUs (AMD EPYC 9755).", "PBEsol single points in our DFT code, with a search for lower electronic states (96 atoms): 293 s on 8 vCPUs (AMD EPYC 9755).", "the phases, bands and saddle relaxed again in LDA, in our DFT code, with steps from PET-MAD (96 atoms): 783 s on 8 vCPUs (AMD EPYC 9755).", "LDA single points in our DFT code, with a search for lower electronic states (96 atoms): 263 s on 8 vCPUs (AMD EPYC 9755).", "HSE06 single points in our DFT code, with a search for lower electronic states (96 atoms): 30 s on one H100."]}